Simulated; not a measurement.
{"step": "MoO2F2* + Si* → MoO2F* + SiF*", "face": "Mo(110)", "about": "Part of a network of reactions for the thermal atomic layer deposition of Mo on itself. The slab was cut from the crystal at rev-vdW-DF2's lattice (a = 3.149 Å), and is 6.7 Å thick, with its lowest 50% of atoms held. In rev-vdW-DF2's tests of this slab with Cl, CO and an adatom, a finer k-mesh than the energies' moved an energy of adsorption by up to 0.03 eV (1.5%), a wider cell (where the site was the same) by 0.02 eV (0.8%), and more held layers by 0.02 eV (0.9%), where the percentages are of those energies' mean size. ", "method": "Plane-wave PAW DFT in our DFT code. rev-vdW-DF2 made the structures and vibrations, from starts that learned potentials proposed, and r²SCAN+rVV10, optB88-vdW and RPBE are single points on those structures. optB88-vdW is close kin to rev-vdW-DF2, so their agreement shows little, and RPBE has no dispersion, so it binds large fragments too weakly. A star marks what is adsorbed. Each fragment is alone in its cell on a clean face, where a film that grows is crowded and rough. Energies are electronic, with no zero-point energy unless they say so. The slab is Mo64, with its lowest 32 atoms held, in a cell of 1.12 nm² by 22.5 Å, with a dipole correction. Its k-mesh is 2×2 shifted for structures and 3×3 for energies, which are extrapolated from a Gaussian smearing of 0.2 eV. Each energy had a search for lower electronic states. rev-vdW-DF2's also tested for a magnet, and the other methods have spin only where it found one. Wavenumbers are with the slab held still, so by the reduced mass the stretch of a bond to one of its atoms is too low, by up to about half where that atom is much the lighter. Reactants and products are each at their lowest found, and apart, from runs that aren't among those timed here. For a metal complex that any cycle doses, a whole silane, H2, O2, O3 and N2O, that is only among the forms in which it lands from the gas. Atoms count as bonded within 1.22 times the sum of their covalent radii plus 0.1 Å, and hollows of different stacking aren't told apart.", "search": "The learned potential PET-MAD began 18 scans and 40 guesses with the bonds half made, and refined the lowest, which it also tried at 24 other places. Another learned potential climbed from 32 copies of the lowest tops. DFT tried 3 of the lowest paths, and a lower one may exist. Moves between sites and conformers are taken to be faster than the step. One calculator jumped between all these structures, which is the likely cause of any warning on its trajectory's energy.", "known_errors": ["Against 15 barriers of small molecules on Ru, Rh, Ir and NiAl, derived from measurements (three are those of functionals that match molecular beams, one of them RPBE), the mean absolute error was 0.41 eV (46% of the mean size) in rev-vdW-DF2, 0.50 (55%) in r²SCAN+rVV10, 0.35 (39%) in optB88-vdW and 0.16 (18%) in RPBE. On average rev-vdW-DF2 put the 7 from the gas 0.56 eV (77%) too low, the 5 splittings on the surface 0.29 eV (31%) too low and the 3 recombinations 0.28 eV (22%) too high. In rev-vdW-DF2, 29 differences between them of over 0.2 eV (0.87 on average) were 58% off, and 86% had the right sign. So rev-vdW-DF2 missed our pass mark (0.2 eV and 25%, with differences under 50% off and 85% right in sign). RPBE met it. Trends between faces are barely tested. No measured case had a halogen, a precursor or a large ligand, or was on Mo or a silicide.", "In all 26 whole reactions that were checked against tabulated enthalpies (of metal halides, carbonyls and RuO₄), all four methods put the way from the gaseous precursor to the film too far uphill, by a mean 1.6 to 1.9 eV a molecule (47% to 57% of the mean size). Their spread doesn't show this error, and how it's shared among the steps is unknown.", "A random 162 steps were searched again on PET-MAD alone, about three times as hard and from another seed. In rev-vdW-DF2 its top was over 0.1 eV lower (about 14% of a typical barrier) in 24, and that much higher in 11. Only 10 of the lower ones were converged saddles that lead to the products, and those were at most 0.5 eV lower.", "As a test of the program alone, VASP made r²SCAN+rVV10 single points on the same structures for 1099 steps of smaller fragments without spin. Its barriers differed from our DFT code's by a mean 0.004 eV (0.6% of their mean size), and by at most 0.03."], "outcome": "The top is a saddle that was converged on DFT's forces, with a negative curvature along its mode. DFT relaxations from its two sides gave the structures before and after it. Those could stop at 0.05 eV/Å, so either may be a shelf and no true minimum.", "top_above_the_reactants_eV": {"rev-vdW-DF2": 0.41, "r²SCAN+rVV10": 0.49, "optB88-vdW": 0.44, "RPBE": 0.48, "range": "0.08 eV, 18% of their mean size (0.08 eV without RPBE)"}, "reaction_energy_eV": {"rev-vdW-DF2": -0.48, "r²SCAN+rVV10": -0.52, "optB88-vdW": -0.45, "RPBE": -0.6, "range": "0.15 eV, 29% of their mean size (0.07 eV without RPBE)", "signs": "agree"}, "rates": {"about": "By transition-state theory, at kT/h over the highest in free energy of the top and the two sides, with no tunnelling, diffusion or count of equivalent paths. Where two fragments meet, a constant is per site, and is to be multiplied by both coverages. The adsorbate's atoms vibrate harmonically on a rigid slab, with imaginary modes and those under 50 cm⁻¹ raised to that, which understates the entropy of what is loosely bound.", "°C": [200, 300, 400], "forward": {"rev-vdW-DF2_zero_point_change_to_the_top_eV": -0.02, "rev-vdW-DF2_prefactor_over_the_top_at_300_°C_per_s": "4.3e+12", "log10_rate_constant_per_s": {"rev-vdW-DF2": [8.4, 9.2, 9.7], "r²SCAN+rVV10": [7.6, 8.5, 9.1], "optB88-vdW": [8.2, 9.0, 9.5], "RPBE": [7.7, 8.6, 9.2], "range": [0.8, 0.7, 0.6], "range_without_RPBE": [0.8, 0.7, 0.6]}}, "backward": {"rev-vdW-DF2_zero_point_change_to_the_top_eV": -0.01, "rev-vdW-DF2_prefactor_over_the_top_at_300_°C_per_s": "7.9e+11", "log10_rate_constant_per_s": {"rev-vdW-DF2": [2.5, 4.1, 5.3], "r²SCAN+rVV10": [1.2, 3.1, 4.4], "optB88-vdW": [2.6, 4.2, 5.3], "RPBE": [0.5, 2.5, 3.9], "range": [2.1, 1.7, 1.4], "range_without_RPBE": [1.4, 1.1, 0.9]}}}, "in_rev-vdW-DF2": {"apart": {"MoO2F2*": "Mo to 4 Mo; O to 3 Mo (×2)", "Si*": "Si to 4 Mo", "MoO2F*": "Mo to 4 Mo; O to 3 Mo (×2)", "SiF*": "Si to 4 Mo"}, "along_the_path": {"before": {"eV_against_the_top_on_the_structures_mesh": -0.34, "parting_Mo1–F3_Å": 1.89, "forming_F3–Si6_Å": 3.38, "bonded": "Mo to 4 Mo; O to 3 Mo (×2); Si to 4 Mo"}, "top": {"eV_against_the_top_on_the_structures_mesh": 0.0, "parting_Mo1–F3_Å": 1.99, "forming_F3–Si6_Å": 2.29, "bonded": "Mo to 4 Mo; O to 2 Mo; O to 3 Mo; Si to 4 Mo"}, "after": {"eV_against_the_top_on_the_structures_mesh": -0.63, "parting_Mo1–F3_Å": 3.71, "forming_F3–Si6_Å": 1.61, "bonded": "Mo to 4 Mo; O to 3 Mo (×2); Si to 4 Mo"}}, "at_the_top": {"bonds_to_the_slab_Å": {"Mo1–Mo(s)": [2.52, 2.68, 2.86, 3.19], "O4–Mo(s)": [2.1, 2.15], "O5–Mo(s)": [2.1, 2.13, 2.15], "Si6–Mo(s)": [2.44, 2.49, 2.68, 2.97]}, "own_bonds_Å": {"Mo1–F2": 1.9, "Mo1–F3": 1.99, "Mo1–O4": 1.98, "Mo1–O5": 2.12, "Mo1–Si6": 3.05, "F3–Si6": 2.29}, "bader_charge_e": -1.94, "bader_charges_e": {"Mo1": 1.54, "F2": -0.63, "F3": -0.69, "O4": -1.07, "O5": -1.1, "Si6": 0.03}, "work_function_eV": {"clean": 4.84, "with_it": 5.36}, "d_band_centre_of_the_bonded_atoms_when_clean_eV": -0.21, "largest_move_of_a_slab_atom_Å": 0.15, "wavenumbers_cm-1": "154i 73 96 118 130 165 199 224 240 277 301 346 365 409 469 484 519 595", "structure_Å": "Mo1 0.00 0.00 2.05; F2 1.45 -0.53 3.17; F3 -0.08 1.62 3.20; O4 -1.94 -0.05 1.66; O5 0.11 -2.00 1.38; Si6 1.40 2.70 1.83; Mo(s) -1.22 -1.19 -0.02; Mo(s) -2.14 1.37 0.13; Mo(s) 1.65 -1.28 0.10; Mo(s) 0.65 1.29 -0.02; Mo(s) -0.21 -3.71 0.11; Mo(s) -0.23 3.92 0.08; Mo(s) 3.40 1.38 0.08; Mo(s) 2.51 3.97 0.00"}}, "run_times": ["a search for a fragment's poses with the learned potential PET-MAD (69 atoms): 888 s on 16 vCPUs (AMD EPYC).", "a search for a step's saddles with the learned potential PET-MAD (70 atoms): 1,444 s on 16 vCPUs (AMD EPYC).", "rev-vdW-DF2 search for a saddle and its ends in our DFT code, with the learned potential PET-MAD choosing the steps, 2 runs (70 atoms): 847 to 848 s each on 16 vCPUs (AMD EPYC).", "rev-vdW-DF2 relaxation of a slab in our DFT code (64 atoms): 29 s on 16 vCPUs (AMD EPYC).", "rev-vdW-DF2 single point on a slab in our DFT code, with a search for lower electronic states, 3 runs (64 to 70 atoms): 19 to 445 s each on 16 vCPUs (AMD EPYC).", "r²SCAN+rVV10 single point on a slab in our DFT code, with a search for lower electronic states, 2 runs (64 to 70 atoms): 123 to 292 s each on 16 vCPUs (AMD EPYC).", "optB88-vdW single point on a slab in our DFT code, with a search for lower electronic states, 2 runs (64 to 70 atoms): 37 to 71 s each on 16 vCPUs (AMD EPYC).", "RPBE single point on a slab in our DFT code, with a search for lower electronic states, 2 runs (64 to 70 atoms): 32 to 54 s each on 16 vCPUs (AMD EPYC).", "searches for saddles and their ends with a learned potential, and not DFT (70 atoms): 18 s on one shared H100.", "rev-vdW-DF2 force constants of an adsorbate by finite differences in our DFT code (70 atoms): 547 s on 16 vCPUs (AMD EPYC)."]}